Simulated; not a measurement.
{"series": "A molecule breaks one of a surface atom's bonds (the etchant: HF; the proton's relay: HF; the surface: amorphous SiO₂ with 4.1 OH per nm²; the site: 1; the atom's end groups at first: F; the kind of bond: one to the solid; the earlier steps' gas: HF)", "what_changes": "the number of earlier steps on that atom", "about": "These values are gathered from the members' own records, and the series may have further members that aren't given here. A pair of members is compared in the methods that have both. The methods disagree on it if two put it in opposite orders, each by more than any stated margin, and it's otherwise too close to tell if one is within that margin. Signs are counted likewise. A percentage is null where the mean size is within the margin. Agreement between methods doesn't show that they're right.", "quantities": [{"quantity": "the barrier from the lowest earlier minimum on the surface to the saddle, in eV"}, {"quantity": "the largest rise on the whole way from the reactants to the products, any desorption included, in eV"}, {"quantity": "the saddle's energy from the gas, in eV"}, {"quantity": "the adsorption energy, in eV", "methods_and_checks": ["Plane-wave PAW DFT on slabs in the DFT code, with no zero-point terms. A learned potential proposed the structures, r²SCAN+rVV10 converged them, and any other method is a single point on those. Where 17 saddles from the same search were set against experiments, mostly for small molecules on silicon and metals, r²SCAN+rVV10's energy from the gas was off by 0.38 eV on average (70% of their mean size), and too low in 16. Against seven measured activation energies of eliminations from silanes, halodisilanes and germanes in the gas, r²SCAN+rVV10 with zero-point terms was off by 0.18 eV on average (8%), and missed our mark on the changes between like reactions (0.28 eV off, or about 100% of their mean size). On those molecules ωB97M-V (7%) and CCSD(T) (5%) met our marks. The highest step of one atom's removal didn't predict the measured activation energies of eight whole etches of Si and SiO₂, and missed our mark. Three of those, all by halogens or their atoms, had a stage for which no path to a stable product was found, and the other five were off by 0.8 eV on average (about 80%). RPBE has no dispersion term, so can put a state that dispersion binds, as it does a large adsorbed molecule, far too high. The methods' agreement is therefore also counted without it. A value “on a cluster” is a hybrid's on the slab, corrected to the named method on a cluster that is cut from it, and so isn't independent of that hybrid's."]}, {"quantity": "the reaction energy, in eV", "methods_and_checks": ["Plane-wave PAW DFT on slabs in the DFT code, with no zero-point terms. A learned potential proposed the structures, r²SCAN+rVV10 converged them, and any other method is a single point on those. Where 17 saddles from the same search were set against experiments, mostly for small molecules on silicon and metals, r²SCAN+rVV10's energy from the gas was off by 0.38 eV on average (70% of their mean size), and too low in 16. Against seven measured activation energies of eliminations from silanes, halodisilanes and germanes in the gas, r²SCAN+rVV10 with zero-point terms was off by 0.18 eV on average (8%), and missed our mark on the changes between like reactions (0.28 eV off, or about 100% of their mean size). On those molecules ωB97M-V (7%) and CCSD(T) (5%) met our marks. The highest step of one atom's removal didn't predict the measured activation energies of eight whole etches of Si and SiO₂, and missed our mark. Three of those, all by halogens or their atoms, had a stage for which no path to a stable product was found, and the other five were off by 0.8 eV on average (about 80%). RPBE has no dispersion term, so can put a state that dispersion binds, as it does a large adsorbed molecule, far too high. The methods' agreement is therefore also counted without it. A value “on a cluster” is a hybrid's on the slab, corrected to the named method on a cluster that is cut from it, and so isn't independent of that hybrid's."], "agreement": {"margin": 0.03, "all methods but CCSD(T) on a cluster and RPBE": {"on_each_pair's_order": {"agree": 3, "disagree": 0}}, "all methods": {"on_each_pair's_order": {"agree": 2, "disagree": 0, "too_close_to_tell": 1}}, "HSE06-D3(BJ) against r²SCAN+rVV10": {"on_each_pair's_order": {"agree": 3, "disagree": 0}, "mean_difference": 0.0767, "mean_absolute_difference_as_percent_of_the_mean_size": 10.0}, "rev-vdW-DF2 against r²SCAN+rVV10": {"on_each_pair's_order": {"agree": 3, "disagree": 0}, "mean_difference": 0.03, "mean_absolute_difference_as_percent_of_the_mean_size": 8.3}, "ωB97M-V against r²SCAN+rVV10": {"on_each_pair's_order": {"agree": 3, "disagree": 0}, "mean_difference": 0.0633, "mean_absolute_difference_as_percent_of_the_mean_size": 8.3}, "CCSD(T) on a cluster against r²SCAN+rVV10": {"on_each_pair's_order": {"agree": 3, "disagree": 0}, "mean_difference": 0.0733, "mean_absolute_difference_as_percent_of_the_mean_size": 9.6}, "RPBE against r²SCAN+rVV10": {"on_each_pair's_order": {"agree": 2, "disagree": 0, "too_close_to_tell": 1}, "mean_difference": -0.00333, "mean_absolute_difference_as_percent_of_the_mean_size": 22.2}}}]}